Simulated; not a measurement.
{"formula": "KBaEuWO6", "space_group": "F-43m", "property": "effective masses", "method": {"name": "r²SCAN without spin–orbit coupling or phonons, as the bare bands' conductivity masses, averaged over each edge's carriers at 300 K", "program": "The DFT code and BoltzTraP2 26.3.1"}, "notes": ["The distance to the next band is the least at one k-point, among the states within 0.1 eV of the edge.", "The masses are averaged over magnetic domains.", "A density-of-states mass is that of one band with both spins which would hold as many carriers.", "Spin–orbit coupling on its heavy atoms can change the masses markedly.", "The moments are held in their order, which a real crystal may have lost at 300 K. Another order, even of nearly the same energy, can halve or double a heavy mass.", "The remaining notes are on the crystal's structure and ground state.", "r²SCAN puts Eu's filled 4f levels too high, which narrows the gap of a compound of divalent Eu or closes it, and its volume can be 5% too small. It also binds trivalent Eu too weakly, by about 0.6 eV for each Eu atom beyond its usual error, in our test against measurement.", "Beside the open 4f shell of trivalent Ce, Eu or Yb, the gap in r²SCAN usually opens at the 4f levels, and was 4 to 8 times too narrow in our tests on five oxides.", "r²SCAN can choose the wrong magnetic order, or give one to a crystal that really has none."], "caution": "Some of these results are doubtful; see the notes after them.", "structure": {"cell": {"a": 8.423}, "sites": [["K", "4a", 0, 0, 0], ["Ba", "4b", 0.5, 0.5, 0.5], ["Eu", "4c", 0.25, 0.25, 0.25], ["W", "4d", 0.75, 0.75, 0.75], ["O", "24g", 0.5215, 0.25, 0.25]], "relaxed_in": "r²SCAN", "starting_structure": "a calculated one from the Materials Project"}, "values": {"electron_mass_mₑ": 5.2, "electron_density_of_states_mass_mₑ": 3.1, "effective_density_of_conduction_states_at_300_K_per_cm3": 1.4e+20, "conduction_bottom_at": "L", "distance_to_the_next_conduction_band_of_its_spin_eV": 2.41, "distance_to_the_conduction_bottom_of_the_other_spin_eV": 2.17, "hole_mass_mₑ": 2.5, "hole_density_of_states_mass_mₑ": 3.1, "effective_density_of_valence_states_at_300_K_per_cm3": 1.4e+20, "valence_top_at": "Γ", "distance_to_the_next_valence_band_of_its_spin_eV": 0.0, "distance_to_the_valence_top_of_the_other_spin_eV": 0.43}, "ground_state": {"method": "r²SCAN", "program": "dft", "energy_above_hull_meV_per_atom": 10, "magnetic_order": "ferromagnetic", "kind_of_order_is_decided_in_this_method": false}, "notes_on_the_results": {"notes": ["Two bands of one spin meet at the valence top, to within 5 meV.", "The gap of these bands, 0.50 eV, is well under HSE06's, 3.35, so their edges may be other states than the real ones, or have other shapes.", "The remaining notes are on the crystal's structure and ground state.", "Its Eu has a moment of about 6 μB, which marks it as trivalent, or nearly so. The real trivalent ion has no moment in its ground state, since its orbital moment, which is left out here, cancels its spin. r²SCAN also puts its one empty majority-spin 4f level at or just above the Fermi level, which closes any real gap or makes it far too narrow.", "The magnetic order is undecided, since the lowest states are too close to rank with confidence.", "A distortion to a lower symmetry strains the crystal by up to 0.5% and shifts atoms by up to 0.01 Å, which is averaged out in the structure that is given."], "on_the_method": {"known_error": "We have no test on magnets or on bands as narrow as its electrons', whose masses depend strongly on the functional, and whose real carriers often hop as small polarons."}}, "run_times": {"this_property": ["r²SCAN single point with band energies, 5 runs (10 atoms, 7×7×7 k-mesh, spin-polarised): from 13 s (bands at 44 k-points) to 58 s (bands at 320 k-points) on 16 vCPUs (Intel Xeon), summing to 3.2 min.", "r²SCAN single point with band energies (10 atoms, 7×7×7 k-mesh, bands at 10 k-points, spin-polarised): 54 s on 4 vCPUs (Intel Xeon).", "BoltzTraP2, band interpolation and Boltzmann transport (10 atoms, 9 bands, 449 irreducible k-points): 22 s on 4 vCPUs (Intel Xeon).", "Together these used 56 vCPU-minutes."]}}